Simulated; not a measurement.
{"series": "Core levels after adsorption of compounds of Al on hydroxylated monoclinic ZrO₂(-111), with 4.5 bridging OH per nm²", "what_changes": "the ligands", "about": "These values are gathered from the members' own records, and the series may have further members that aren't given here. A pair of members is compared in the methods that have both. The methods disagree on it if two put it in opposite orders, each by more than any stated margin, and it's otherwise too close to tell if one is within that margin. Signs are counted likewise. A percentage is null where the mean size is within the margin. Agreement between methods doesn't show that they're right.", "quantities": [{"quantity": "Al 2p3/2 binding energy from the clean face's vacuum level, in eV", "methods_and_checks": ["Plane-wave PAW DFT in VASP 6.6.1, as the difference of total energies with and without a core hole, corrected on a surface for the hole's periodic images. Each functional takes the same structure, which r²SCAN+rVV10 in our DFT code relaxed, mostly from a learned potential's proposal. Each element's binding energies are tied to one measured line, so the functionals' agreement on their size shows little, and it's their changes between members that test them. The runs have a frozen core, and on our test molecules r²SCAN's 2p shifts of Al, Si, P and S were on average 6 to 7% larger than all-electron PySCF's, by up to 0.6 eV, and some metals' were off by as large a share or more. A small shift whose initial- and final-state parts nearly cancel can be off by a larger one. A member with unlike atoms of an element gives the sort that its note names. Unless the quantity names an element, that atom can be of another element from one member to the next, as the one that binds comes first. Outside metals each face has its own zero, its vacuum level, so a change of binding energy between faces includes that of their potentials, and spectra wouldn't show it as it stands. Members can differ in their site and coverage, and their own records have the known errors."], "members": [{"member": "AlCl3", "note": "2p3/2 of Al in AlCl3, bonded to 3 Cl, and to 2 O of the surface; its sort is unchecked against measurements", "r²SCAN": 79.29, "HSE06": 79.27, "PBEsol": 79.03}, {"member": "AlMe2Cl", "note": "2p3/2 of Al in AlMe2Cl, bonded to 2 C and Cl, and to 2 O of the surface; its own record has a doubt; its sort is unchecked against measurements", "r²SCAN": 77.74, "HSE06": 77.7, "PBEsol": 77.61}, {"member": "AlMe2(OiPr)", "note": "2p3/2 of Al in AlMe2(OiPr), bonded to O and 2 C, and to O of the surface; its sort is unchecked against measurements", "r²SCAN": 77.85, "HSE06": 77.8, "PBEsol": 77.72}, {"member": "AlEt3", "note": "2p3/2 of Al in AlEt3, bonded to 3 C, and to O of the surface; its sort is unchecked against measurements", "r²SCAN": 76.66, "HSE06": 76.59, "PBEsol": 76.59}], "agreement": {"margin": 0.1, "all methods": {"on_each_member's_sign": {"agree": 4, "disagree": 0}, "on_each_pair's_order": {"agree": 5, "disagree": 0, "too_close_to_tell": 1}}, "HSE06 against r²SCAN": {"on_each_member's_sign": {"agree": 4, "disagree": 0}, "on_each_pair's_order": {"agree": 5, "disagree": 0, "too_close_to_tell": 1}, "mean_difference": -0.045, "mean_absolute_difference_as_percent_of_the_mean_size": 0.1, "mean_absolute_difference_in_changes_between_members_as_percent_of_their_mean_size": 2.0}, "PBEsol against r²SCAN": {"on_each_member's_sign": {"agree": 4, "disagree": 0}, "on_each_pair's_order": {"agree": 6, "disagree": 0}, "mean_difference": -0.147, "mean_absolute_difference_as_percent_of_the_mean_size": 0.2, "mean_absolute_difference_in_changes_between_members_as_percent_of_their_mean_size": 7.1}}}, {"quantity": "shift of the named atom's line from the free molecule's, in eV", "methods_and_checks": ["Plane-wave PAW DFT in VASP 6.6.1, as the difference of total energies with and without a core hole, corrected on a surface for the hole's periodic images. Each functional takes the same structure, which r²SCAN+rVV10 in our DFT code relaxed, mostly from a learned potential's proposal. Each element's binding energies are tied to one measured line, so the functionals' agreement on their size shows little, and it's their changes between members that test them. The runs have a frozen core, and on our test molecules r²SCAN's 2p shifts of Al, Si, P and S were on average 6 to 7% larger than all-electron PySCF's, by up to 0.6 eV, and some metals' were off by as large a share or more. A small shift whose initial- and final-state parts nearly cancel can be off by a larger one. A member with unlike atoms of an element gives the sort that its note names. Unless the quantity names an element, that atom can be of another element from one member to the next, as the one that binds comes first. Outside metals each face has its own zero, its vacuum level, so a change of binding energy between faces includes that of their potentials, and spectra wouldn't show it as it stands. Members can differ in their site and coverage, and their own records have the known errors."], "members": [{"member": "AlCl3", "note": "2p3/2 of Al in AlCl3, bonded to 3 Cl, and to 2 O of the surface; counted from free AlCl3's Al bonded to 3 Cl; its sort is unchecked against measurements", "r²SCAN": -3.35, "HSE06": -3.37, "PBEsol": -3.38}, {"member": "AlMe2Cl", "note": "2p3/2 of Al in AlMe2Cl, bonded to 2 C and Cl, and to 2 O of the surface; counted from free AlMe2Cl's Al bonded to 2 C and Cl; its own record has a doubt; its sort is unchecked against measurements", "r²SCAN": -2.71, "HSE06": -2.73, "PBEsol": -2.76}, {"member": "AlMe2(OiPr)", "note": "2p3/2 of Al in AlMe2(OiPr), bonded to O and 2 C, and to O of the surface; counted from free AlMe2(OiPr)'s Al bonded to O and 2 C; its sort is unchecked against measurements", "r²SCAN": -1.59, "HSE06": -1.63, "PBEsol": -1.65}, {"member": "AlEt3", "note": "2p3/2 of Al in AlEt3, bonded to 3 C, and to O of the surface; counted from free AlEt3's Al bonded to 3 C; its sort is unchecked against measurements", "r²SCAN": -2.25, "HSE06": -2.29, "PBEsol": -2.29}], "agreement": {"margin": 0.1, "all methods": {"on_each_member's_sign": {"agree": 4, "disagree": 0}, "on_each_pair's_order": {"agree": 6, "disagree": 0}}, "HSE06 against r²SCAN": {"on_each_member's_sign": {"agree": 4, "disagree": 0}, "on_each_pair's_order": {"agree": 6, "disagree": 0}, "mean_difference": -0.03, "mean_absolute_difference_as_percent_of_the_mean_size": 1.2, "mean_absolute_difference_in_changes_between_members_as_percent_of_their_mean_size": 1.4}, "PBEsol against r²SCAN": {"on_each_member's_sign": {"agree": 4, "disagree": 0}, "on_each_pair's_order": {"agree": 6, "disagree": 0}, "mean_difference": -0.045, "mean_absolute_difference_as_percent_of_the_mean_size": 1.8, "mean_absolute_difference_in_changes_between_members_as_percent_of_their_mean_size": 1.7}}}, {"quantity": "Cl 2p3/2 binding energy from the clean face's vacuum level, in eV", "methods_and_checks": ["Plane-wave PAW DFT in VASP 6.6.1, as the difference of total energies with and without a core hole, corrected on a surface for the hole's periodic images. Each functional takes the same structure, which r²SCAN+rVV10 in our DFT code relaxed, mostly from a learned potential's proposal. Each element's binding energies are tied to one measured line, so the functionals' agreement on their size shows little, and it's their changes between members that test them. The runs have a frozen core, and on our test molecules r²SCAN's 2p shifts of Al, Si, P and S were on average 6 to 7% larger than all-electron PySCF's, by up to 0.6 eV, and some metals' were off by as large a share or more. A small shift whose initial- and final-state parts nearly cancel can be off by a larger one. A member with unlike atoms of an element gives the sort that its note names. Unless the quantity names an element, that atom can be of another element from one member to the next, as the one that binds comes first. Outside metals each face has its own zero, its vacuum level, so a change of binding energy between faces includes that of their potentials, and spectra wouldn't show it as it stands. Members can differ in their site and coverage, and their own records have the known errors."], "members": [{"member": "AlCl3", "note": "2p3/2 of Cl in AlCl3, bonded to Al, and to Zr of the surface; the mean of 1 at 203.52 and 1 at 203.87 in r²SCAN; its sort is unchecked against measurements", "r²SCAN": 203.69, "HSE06": 203.7, "PBEsol": 203.71}, {"member": "AlMe2Cl", "note": "2p3/2 of Cl in AlMe2Cl, bonded to Al, and to Zr of the surface; its own record has a doubt; its sort is unchecked against measurements", "r²SCAN": 202.7, "HSE06": 202.68, "PBEsol": 202.78}], "agreement": {"margin": 0.1, "all methods": {"on_each_member's_sign": {"agree": 2, "disagree": 0}, "on_each_pair's_order": {"agree": 1, "disagree": 0}}, "HSE06 against r²SCAN": {"on_each_member's_sign": {"agree": 2, "disagree": 0}, "on_each_pair's_order": {"agree": 1, "disagree": 0}, "mean_difference": -0.005, "mean_absolute_difference_as_percent_of_the_mean_size": 0.0, "mean_absolute_difference_in_changes_between_members_as_percent_of_their_mean_size": 3.0}, "PBEsol against r²SCAN": {"on_each_member's_sign": {"agree": 2, "disagree": 0}, "on_each_pair's_order": {"agree": 1, "disagree": 0}, "mean_difference": 0.05, "mean_absolute_difference_as_percent_of_the_mean_size": 0.0, "mean_absolute_difference_in_changes_between_members_as_percent_of_their_mean_size": 6.1}}}, {"quantity": "shift from the substrate's own line, of a surface atom that the species has changed, in eV", "methods_and_checks": ["Plane-wave PAW DFT in VASP 6.6.1, as the difference of total energies with and without a core hole, corrected on a surface for the hole's periodic images. Each functional takes the same structure, which r²SCAN+rVV10 in our DFT code relaxed, mostly from a learned potential's proposal. Each element's binding energies are tied to one measured line, so the functionals' agreement on their size shows little, and it's their changes between members that test them. The runs have a frozen core, and on our test molecules r²SCAN's 2p shifts of Al, Si, P and S were on average 6 to 7% larger than all-electron PySCF's, by up to 0.6 eV, and some metals' were off by as large a share or more. A small shift whose initial- and final-state parts nearly cancel can be off by a larger one. A member with unlike atoms of an element gives the sort that its note names. Unless the quantity names an element, that atom can be of another element from one member to the next, as the one that binds comes first. Outside metals each face has its own zero, its vacuum level, so a change of binding energy between faces includes that of their potentials, and spectra wouldn't show it as it stands. Members can differ in their site and coverage, and their own records have the known errors."], "members": [{"member": "AlCl3", "note": "3d5/2 of surface Zr bonded to 6 O, and to Cl of the species; its sort is unchecked against measurements", "r²SCAN": 0.05, "HSE06": 0.05, "PBEsol": 0.05}, {"member": "AlMe2Cl", "note": "3d5/2 of surface Zr bonded to 6 O, and to Cl of the species; its own record has a doubt; its sort is unchecked against measurements", "r²SCAN": 0.13, "HSE06": 0.14, "PBEsol": 0.13}, {"member": "AlMe2(OiPr)", "note": "3d5/2 of surface Zr bonded to 6 O, and to O of the species; its sort is unchecked against measurements", "r²SCAN": 0.2, "HSE06": 0.23, "PBEsol": 0.17}, {"member": "AlEt3", "note": "3d5/2 of surface Zr bonded to 6 O, and to C of the species; its own record has a doubt; its sort is unchecked against measurements. Its energy was slow to settle, probably as electrons drifted into a level that the hole pulls down, so every functional's value may include some or all of that transfer.", "HSE06": 0.07, "PBEsol": 0.01}]}, {"quantity": "C 1s binding energy from the clean face's vacuum level, in eV", "methods_and_checks": ["Plane-wave PAW DFT in VASP 6.6.1, as the difference of total energies with and without a core hole, corrected on a surface for the hole's periodic images. Each functional takes the same structure, which r²SCAN+rVV10 in our DFT code relaxed, mostly from a learned potential's proposal. Each element's binding energies are tied to one measured line, so the functionals' agreement on their size shows little, and it's their changes between members that test them. The runs have a frozen core, and on our test molecules r²SCAN's 2p shifts of Al, Si, P and S were on average 6 to 7% larger than all-electron PySCF's, by up to 0.6 eV, and some metals' were off by as large a share or more. A small shift whose initial- and final-state parts nearly cancel can be off by a larger one. A member with unlike atoms of an element gives the sort that its note names. Unless the quantity names an element, that atom can be of another element from one member to the next, as the one that binds comes first. Outside metals each face has its own zero, its vacuum level, so a change of binding energy between faces includes that of their potentials, and spectra wouldn't show it as it stands. Members can differ in their site and coverage, and their own records have the known errors."], "members": [{"member": "AlMe2Cl", "note": "1s of C in AlMe2Cl, bonded to 3 H and Al; the mean of 1 at 287.80 and 1 at 288.02 in r²SCAN; its own record has a doubt; its sort is unchecked against measurements", "r²SCAN": 287.91, "HSE06": 287.96, "PBEsol": 288.0}, {"member": "AlMe2(OiPr)", "note": "1s of C in AlMe2(OiPr), bonded to 3 H and Al; the mean of 1 at 287.91 and 1 at 288.06 in r²SCAN; its sort is unchecked against measurements", "r²SCAN": 287.99, "HSE06": 288.03, "PBEsol": 288.07}, {"member": "AlEt3", "note": "1s of C in AlEt3, bonded to 2 H, C and Al, and to Zr of the surface; its sort is unchecked against measurements", "r²SCAN": 288.14, "HSE06": 288.19, "PBEsol": 288.22}], "agreement": {"margin": 0.1, "all methods": {"on_each_member's_sign": {"agree": 3, "disagree": 0}, "on_each_pair's_order": {"agree": 2, "disagree": 0, "too_close_to_tell": 1}}, "HSE06 against r²SCAN": {"on_each_member's_sign": {"agree": 3, "disagree": 0}, "on_each_pair's_order": {"agree": 2, "disagree": 0, "too_close_to_tell": 1}, "mean_difference": 0.0467, "mean_absolute_difference_as_percent_of_the_mean_size": 0.0, "mean_absolute_difference_in_changes_between_members_as_percent_of_their_mean_size": 4.3}, "PBEsol against r²SCAN": {"on_each_member's_sign": {"agree": 3, "disagree": 0}, "on_each_pair's_order": {"agree": 2, "disagree": 0, "too_close_to_tell": 1}, "mean_difference": 0.0833, "mean_absolute_difference_as_percent_of_the_mean_size": 0.0, "mean_absolute_difference_in_changes_between_members_as_percent_of_their_mean_size": 4.3}}}]}